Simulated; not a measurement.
{"material": "amorphous SiO₂/largely crystalline HfO₂ with an oxide layer of 50% Ce and 50% Ti", "family": "dipole layers between amorphous silica and largely crystalline hafnia", "design": {"dopant": "Ti", "codopant": "Ce", "share": 50}, "added_cations_1e14_per_cm2": {"Ce": 3.63, "Ti": 3.63}, "method": "Learned potentials made this structure. NEP89 quenched the two films, and PET-MAD relaxed them, and then, with every mass set to 25 u, melted the middle of the stack at 5000 K, held it at 3200 K for 4.5 ps, cooled it to 1400 K in 9 ps and then to 100 K, and relaxed it. r²SCAN at 500 eV (PAW, Γ point, dipole correction) then relaxed it for up to 12 steps, towards 0.12 eV/Å. Atoms tagged 0 stayed where the potentials put them, and those tagged 2 moved as one body. The undoped stacks' and crystalline oxides' values were calculated beforehand in the DFT code, with the same PAW files. A threshold shift is the vacuum step of a blank, which is the same stack with a layer of HfO₂, less this stack's.", "check_against_measurements": "This method missed its check: for six elements, differences between mean shifts were 0.32 V off, where 0.25 was allowed and predicting no change gives 0.44. That supports a large change's direction, and not its size. The other quantities are unchecked. No measured shift was compared for Ce. Measured with Ti alone, in other stacks: about +0.25 V for 1 nm of its oxide (Maeng et al., Applied Physics Letters 96, 082905, 2010).", "limits": "There is no silicon channel, gate metal or fixed charge, and the layer was put at the interface by hand. The potentials have no explicit long-range electrostatics. PET-MAD's energies favour large dipoles more than r²SCAN's do, so it probably exaggerates differences between layers. The slab's free faces can set its gap. The melt's height is fixed by an assumed volume for each oxide, which the added thickness mostly repeats.", "note": "This is one small glass. Its step scatters from glass to glass by 0.6 to 1.2 V, depending on the layer, so only the mean of many is a prediction. A state's shares are as the DFT code divides it among the atoms, and another division would give other shares.", "zero_of_the_shifts": "The blank only adds HfO₂ to HfO₂, which should shift nothing, yet its vacuum step lies 0.26 ± 0.05 V from that of the stack with no layer, for an unknown cause. So the zero of these shifts is unsure by about that much, and those from the blank were mostly more negative than the measured ones.", "threshold_shift_of_all_cells_V": {"mean": -0.348, "standard_error": 0.055, "cells": 124, "mean_from_the_stack_with_no_layer": -0.085}, "r2SCAN": {"vacuum_step_hafnia_less_silica_eV": -1.821, "slab_gap_eV": 1.726, "highest_filled_state_shares": {"Si": 0.02, "O": 0.95, "Hf": 0.0, "Ti": 0.02, "Ce": 0.01}, "lowest_empty_state_shares": {"Si": 0.0, "O": 0.06, "Hf": 0.01, "Ti": 0.0, "Ce": 0.93}, "threshold_shift_V": 0.294, "largest_force_left_eV_per_angstrom": 0.136, "dopants": {"Ce": {"effective_coordination_number": 5.62, "oxygen_bond_angstrom": 2.258, "share_of_its_oxygens_on_Si": 0.09, "share_of_its_oxygens_on_Hf": 0.78}, "Ti": {"effective_coordination_number": 4.09, "oxygen_bond_angstrom": 1.844, "share_of_its_oxygens_on_Si": 0.2, "share_of_its_oxygens_on_Hf": 0.47}}, "Si_O_Si_bridges": 45, "oxygens_on_one_Si": 6, "O_O_bonds": 0}, "structure_from_the_learned_potentials": {"cell_angstrom": [10.5, 10.5, 30.0], "elements": "Si Si O O Si O Si O Si Si O O O O O O Si O O Si O O Si O O O O O Si O O O O Si O O Si Si O O Si O Si Si O O Si Si O O O O O O Si O O O O O O O Si O O Si O Si Si O O Si O O O Hf Hf O Hf Hf O Hf Hf O O O O O O Hf O O O O O O O O O Hf Hf O O O Hf Hf O O O Hf O O O O Hf O Hf O O Hf Hf O Hf Hf Hf Hf O O O O O Hf O Hf O O O O O Hf O O O Hf O Ti Ce Ce Ti O O O Ti Ce O O O O O O O O O Ce Ti O O O", "tags": "101011110001111000100001101100000001100111100011101010011100011000010001112212221112122122111221222121121112122221211122121121211122221121211122111111111111111111111111", "positions_angstrom": [[7.483, 2.412, 11.944], [3.743, 7.962, 6.523], [10.102, 8.607, 16.633], [6.683, 7.696, 8.418], [7.405, 4.737, 13.671], [1.317, 7.755, 9.885], [7.741, 10.044, 11.397], [2.694, 5.582, 9.557], [7.82, 4.75, 7.576], [2.595, 2.684, 7.853], [5.491, 1.182, 6.69], [2.19, 0.24, 11.454], [4.02, 8.718, 11.266], [3.678, 6.308, 12.181], [6.467, 9.764, 10.443], [7.615, 5.301, 9.095], [2.109, 6.927, 8.833], [10.08, 1.79, 8.689], [5.982, 6.835, 10.809], [6.416, 6.373, 9.303], [4.412, 10.348, 8.652], [3.906, 3.559, 8.172], [4.159, 0.345, 7.115], [3.339, 7.201, 18.407], [10.109, 8.493, 11.322], [9.396, 4.462, 7.413], [3.41, 3.691, 12.857], [4.55, 0.741, 11.109], [6.806, 7.455, 6.807], [1.114, 6.364, 7.701], [6.284, 1.548, 9.186], [2.072, 2.208, 9.289], [2.573, 7.153, 5.671], [4.028, 4.717, 9.293], [5.128, 5.672, 8.64], [8.236, 2.536, 10.501], [0.046, 8.769, 9.763], [6.64, 1.864, 7.621], [7.368, 5.939, 6.551], [0.38, 4.336, 18.891], [9.422, 1.527, 10.141], [7.822, 6.295, 13.372], [7.155, 7.76, 13.411], [9.496, 8.738, 6.879], [3.752, 9.564, 6.223], [1.523, 3.654, 7.179], [3.622, 10.178, 11.916], [1.439, 0.989, 10.24], [4.689, 4.212, 10.665], [0.493, 5.216, 5.483], [8.162, 3.647, 12.723], [6.892, 3.44, 7.344], [3.769, 10.128, 13.515], [9.544, 8.254, 8.44], [1.056, 6.641, 6.109], [7.953, 4.262, 15.108], [5.562, 7.768, 13.194], [0.822, 10.19, 9.415], [3.296, 7.754, 8.088], [2.926, 1.389, 6.962], [8.011, 1.134, 7.223], [0.22, 1.71, 11.069], [4.878, 3.817, 12.229], [10.473, 7.84, 5.926], [5.292, 7.533, 6.191], [9.605, 1.288, 7.195], [10.063, 10.273, 6.813], [5.416, 0.335, 9.828], [0.107, 3.94, 6.475], [7.954, 8.522, 6.336], [10.096, 2.412, 6.087], [4.788, 7.396, 11.791], [3.143, 5.905, 20.596], [8.644, 6.11, 19.949], [1.814, 4.098, 22.7], [8.534, 0.597, 24.082], [8.825, 9.788, 15.673], [4.532, 7.603, 22.506], [3.287, 0.599, 24.091], [5.948, 2.349, 22.981], [7.717, 3.224, 17.546], [6.077, 8.078, 16.564], [1.698, 5.917, 19.135], [9.784, 4.101, 22.495], [4.568, 9.088, 16.093], [9.783, 0.6, 22.499], [4.583, 2.352, 24.458], [0.516, 9.388, 20.93], [4.533, 0.603, 22.503], [0.7, 5.849, 22.981], [0.051, 2.882, 16.677], [5.481, 3.993, 18.753], [2.959, 0.813, 18.393], [9.782, 7.6, 22.496], [1.813, 7.601, 22.701], [8.089, 0.936, 19.493], [9.831, 2.352, 24.455], [7.391, 9.35, 24.505], [7.39, 5.845, 24.51], [6.925, 9.664, 19.242], [5.948, 9.349, 22.983], [5.802, 4.734, 13.284], [5.682, 5.866, 20.727], [2.14, 2.35, 24.517], [9.856, 7.649, 20.448], [9.866, 0.455, 20.321], [0.494, 5.868, 20.918], [2.141, 9.35, 24.516], [0.66, 7.66, 18.969], [3.285, 7.599, 24.093], [7.062, 0.599, 22.69], [4.533, 4.107, 22.506], [1.813, 0.599, 22.703], [5.735, 9.283, 20.861], [0.7, 2.349, 22.985], [5.562, 2.36, 20.852], [3.54, 5.769, 16.745], [2.012, 9.59, 15.977], [9.832, 9.346, 24.456], [8.536, 7.596, 24.082], [6.716, 2.367, 19.101], [7.389, 2.347, 24.504], [4.065, 0.732, 20.263], [4.478, 7.554, 20.245], [0.699, 9.348, 22.984], [9.671, 4.237, 20.456], [7.063, 4.099, 22.691], [3.021, 2.494, 20.322], [1.347, 6.172, 16.968], [5.565, 6.123, 16.712], [7.059, 7.597, 22.698], [3.285, 4.099, 24.092], [9.832, 5.847, 24.452], [8.536, 4.097, 24.08], [0.112, 2.344, 20.717], [8.539, 1.226, 15.664], [4.582, 5.85, 24.467], [7.871, 3.683, 20.059], [2.14, 5.85, 24.512], [4.241, 4.165, 20.342], [0.374, 0.482, 18.603], [6.015, 7.835, 18.704], [4.584, 9.352, 24.462], [5.946, 5.847, 22.989], [9.888, 9.568, 14.023], [10.259, 6.825, 16.29], [2.486, 5.468, 13.697], [7.148, 5.51, 18.475], [0.124, 8.227, 13.124], [5.549, 0.655, 18.873], [3.324, 7.001, 15.13], [10.441, 6.734, 14.423], [3.138, 8.924, 14.796], [1.994, 9.358, 18.129], [2.977, 4.445, 18.375], [7.423, 9.472, 17.255], [5.901, 2.565, 12.073], [7.384, 8.394, 14.92], [8.588, 9.129, 20.174], [8.685, 6.229, 17.09], [8.868, 10.478, 10.28], [3.294, 9.323, 20.071], [1.865, 8.252, 13.36], [1.5, 2.491, 18.295], [8.816, 2.939, 16.14], [7.841, 8.748, 12.351], [2.956, 4.451, 15.42], [7.714, 0.848, 12.389]]}, "structure_after_r2SCAN": {"cell_angstrom": [10.5, 10.5, 30.0], "elements": "Si Si O O Si O Si O Si Si O O O O O O Si O O Si O O Si O O O O O Si O O O O Si O O Si Si O O Si O Si Si O O Si Si O O O O O O Si O O O O O O O Si O O Si O Si Si O O Si O O O Hf Hf O Hf Hf O Hf Hf O O O O O O Hf O O O O O O O O O Hf Hf O O O Hf Hf O O O Hf O O O O Hf O Hf O O Hf Hf O Hf Hf Hf Hf O O O O O Hf O Hf O O O O O Hf O O O Hf O Ti Ce Ce Ti O O O Ti Ce O O O O O O O O O Ce Ti O O O", "tags": "101011110001111000100001101100000001100111100011101010011100011000010001112212221112122122111221222121121112122221211122121121211122221121211122111111111111111111111111", "positions_angstrom": [[7.516, 2.542, 11.979], [3.743, 7.962, 6.523], [9.921, 9.311, 16.66], [6.683, 7.696, 8.418], [7.41, 4.962, 13.61], [1.296, 7.742, 9.887], [7.727, 10.178, 11.367], [2.698, 5.588, 9.552], [7.82, 4.75, 7.576], [2.595, 2.684, 7.853], [5.491, 1.182, 6.69], [2.169, 0.284, 11.422], [3.996, 8.792, 11.281], [3.672, 6.389, 12.215], [6.422, 9.806, 10.494], [7.615, 5.301, 9.095], [2.109, 6.927, 8.833], [10.08, 1.79, 8.689], [5.95, 6.865, 10.794], [6.416, 6.373, 9.303], [4.412, 10.348, 8.652], [3.906, 3.559, 8.172], [4.159, 0.345, 7.115], [2.977, 7.757, 18.397], [10.123, 8.703, 11.296], [9.396, 4.462, 7.413], [3.504, 3.738, 13.02], [4.529, 0.844, 11.085], [6.806, 7.455, 6.807], [1.114, 6.364, 7.701], [6.284, 1.548, 9.186], [2.072, 2.208, 9.289], [2.573, 7.153, 5.671], [4.028, 4.717, 9.293], [5.128, 5.672, 8.64], [8.266, 2.698, 10.536], [0.068, 8.792, 9.733], [6.64, 1.864, 7.621], [7.368, 5.939, 6.551], [0.0, 4.922, 18.875], [9.398, 1.633, 10.137], [7.84, 6.487, 13.241], [7.177, 7.948, 13.366], [9.496, 8.738, 6.879], [3.752, 9.564, 6.223], [1.523, 3.654, 7.179], [3.609, 10.271, 11.89], [1.408, 1.001, 10.207], [4.62, 4.214, 10.696], [0.493, 5.216, 5.483], [8.185, 3.763, 12.811], [6.892, 3.44, 7.344], [3.773, 10.318, 13.483], [9.544, 8.254, 8.44], [1.056, 6.641, 6.109], [7.891, 4.714, 15.119], [5.59, 7.899, 13.147], [0.83, 10.205, 9.362], [3.296, 7.754, 8.088], [2.926, 1.389, 6.962], [8.011, 1.134, 7.223], [0.207, 1.741, 11.057], [4.906, 3.904, 12.255], [10.473, 7.84, 5.926], [5.292, 7.533, 6.191], [9.605, 1.288, 7.195], [10.063, 10.273, 6.813], [5.392, 0.366, 9.829], [0.107, 3.94, 6.475], [7.954, 8.522, 6.336], [10.096, 2.412, 6.087], [4.785, 7.47, 11.785], [2.764, 6.504, 20.604], [8.261, 6.67, 19.983], [1.382, 4.698, 22.679], [8.102, 1.197, 24.061], [8.624, 10.297, 15.532], [4.1, 8.203, 22.485], [2.855, 1.199, 24.07], [5.516, 2.948, 22.96], [7.393, 3.761, 17.554], [6.137, 8.359, 16.505], [1.314, 6.501, 19.135], [9.353, 4.701, 22.474], [4.583, 9.191, 15.861], [9.352, 1.2, 22.478], [4.151, 2.952, 24.437], [0.1, 9.966, 20.898], [4.101, 1.203, 22.482], [0.269, 6.449, 22.96], [-0.213, 3.358, 16.703], [5.093, 4.53, 18.753], [2.587, 1.351, 18.388], [9.35, 8.2, 22.475], [1.381, 8.201, 22.68], [7.716, 1.492, 19.414], [9.399, 2.952, 24.434], [6.959, 9.95, 24.484], [6.959, 6.445, 24.489], [6.555, 10.218, 19.115], [5.516, 9.949, 22.962], [5.824, 4.911, 13.212], [5.306, 6.435, 20.681], [1.709, 2.949, 24.496], [9.443, 8.25, 20.431], [9.456, 1.044, 20.306], [0.106, 6.47, 20.899], [1.71, 9.95, 24.495], [0.207, 8.199, 18.909], [2.854, 8.199, 24.072], [6.631, 1.199, 22.669], [4.101, 4.706, 22.485], [1.381, 1.199, 22.682], [5.318, 9.926, 20.79], [0.268, 2.949, 22.964], [5.187, 2.918, 20.827], [3.246, 6.298, 16.785], [2.028, 9.932, 16.036], [9.4, 9.945, 24.435], [8.105, 8.196, 24.061], [6.342, 2.915, 19.075], [6.958, 2.947, 24.483], [3.723, 1.247, 20.223], [4.1, 8.147, 20.197], [0.268, 9.948, 22.963], [9.298, 4.814, 20.445], [6.631, 4.699, 22.67], [2.654, 3.033, 20.32], [1.011, 6.72, 16.959], [5.268, 6.525, 16.812], [6.628, 8.197, 22.677], [2.854, 4.699, 24.071], [9.4, 6.446, 24.432], [8.104, 4.696, 24.059], [-0.279, 2.932, 20.714], [8.248, 1.71, 15.613], [4.151, 6.45, 24.446], [7.494, 4.244, 20.055], [1.708, 6.45, 24.491], [3.835, 4.728, 20.333], [0.021, 1.084, 18.629], [5.713, 8.353, 18.684], [4.153, 9.952, 24.441], [5.514, 6.447, 22.968], [9.806, 10.191, 13.959], [9.903, 7.474, 16.389], [2.5, 5.485, 13.719], [6.72, 6.048, 18.614], [-0.028, 8.726, 13.16], [5.18, 1.219, 18.792], [3.068, 7.23, 15.016], [10.022, 7.458, 14.586], [3.05, 9.191, 14.769], [1.558, 9.918, 18.105], [2.608, 5.004, 18.454], [7.183, 9.986, 17.168], [5.937, 2.668, 12.127], [7.369, 8.704, 14.822], [8.162, 9.712, 20.163], [8.144, 7.085, 17.082], [8.782, 10.621, 10.214], [2.882, 9.865, 20.052], [1.694, 8.654, 13.401], [1.195, 3.062, 18.347], [8.549, 3.377, 16.213], [7.926, 8.898, 12.324], [2.818, 4.754, 15.607], [7.719, 0.966, 12.384]]}, "run_times": ["melt and quench of 2 cells with the learned potential PET-MAD, 64 runs (168 atoms): 2,435 to 5,540 s each on 4 vCPUs (AMD EPYC, Intel Xeon).", "r²SCAN relaxation, 128 runs (168 atoms): 388 to 6,854 s each on 16 vCPUs (AMD EPYC, Intel Xeon).", "HSE06 single point, 3 runs (168 atoms): 588 to 840 s each on 16 vCPUs (AMD EPYC)."]}